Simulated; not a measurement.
{"formula": "Li3MnAl2O6", "space_group": "P-1", "property": "magnetic ground state among collinear orders", "method": {"name": "r²SCAN+U (U = 1.7 eV on Mn)", "program": "dft", "known_error": "On oxides and halides with a U in our tests, it told rightly whether a magnet has a net moment or is an antiferromagnet in 158 of 184, missed measured ordered moments by 0.3 μB on average, and gave an order to 10 of 11 that really have none. Its competing phases and elements may have used any of our builds. Put on one zero, their energies agreed within 0.13 meV per atom in nine of ten, but about one magnetic run in fifty ended in another state."}, "notes": ["The moments are spins alone, and a site's is that within a sphere whose radius is about 0.4 of its atom's shortest bond.", "A label such as O4 counts that element's sites, in the structure's order.", "In our tests on oxides, the gap in r²SCAN with a U missed measured ones by 0.5 eV on average, and was about as often too wide as too narrow."], "caution": "Some of these results are doubtful; see the notes after them.", "values": {"magnetic_order": "ferromagnetic", "kind_of_order_is_decided_in_this_method": false, "net_moment_μB_per_formula_unit": 4.0, "magnetisation_T": 0.4, "site_moments_μB": {"Mn": 3.25, "O4": 0.04, "O5": 0.04, "O6": 0.04}, "list_of_orders": [{"order": "spins opposed in all of the Mn–Mn pairs at 4.20 Å, all at 4.48 Å, all at 5.22 Å and all at 5.36 Å", "energy_meV_per_magnetic_atom": -0.9}, {"order": "spins opposed in all of the Mn–Mn pairs at 4.20 Å, all at 4.48 Å, all at 5.22 Å and none at 5.36 Å", "energy_meV_per_magnetic_atom": -0.8}, {"order": "spins opposed in all of the Mn–Mn pairs at 4.20 Å, none at 4.48 Å, all at 5.22 Å and all at 5.36 Å", "energy_meV_per_magnetic_atom": -0.7}, {"order": "spins opposed in all of the Mn–Mn pairs at 4.20 Å, none at 4.48 Å, all at 5.22 Å and none at 5.36 Å", "energy_meV_per_magnetic_atom": -0.6}, {"order": "parallel spins", "energy_meV_per_magnetic_atom": 0}]}, "structure": {"cell": {"a": 5.219, "b": 5.837, "c": 7.722, "alpha": 89.78, "beta": 79.71, "gamma": 89.33}, "sites": [["Li", "2i", 0.0038, 0.1591, 0.2564], ["Li", "2i", 0.1626, 0.6658, 0.4182], ["Li", "2i", 0.3292, 0.8464, 0.0984], ["Mn", "2i", 0.4965, 0.3299, 0.2406], ["Al", "2i", 0.1598, 0.3237, 0.9181], ["Al", "2i", 0.3289, 0.1669, 0.5858], ["O", "2i", 0.0258, 0.1774, 0.7526], ["O", "2i", 0.1713, 0.638, 0.9221], ["O", "2i", 0.1995, 0.3209, 0.4167], ["O", "2i", 0.3197, 0.1819, 0.073], ["O", "2i", 0.3462, 0.8543, 0.5798], ["O", "2i", 0.4755, 0.3291, 0.7417]], "relaxed_in": "r²SCAN+U (U = 1.7 eV on Mn)", "starting_structure": "a calculated one from the Materials Project"}, "ground_state": {"method": "r²SCAN+U", "program": "dft", "energy_above_hull_meV_per_atom": 55}, "notes_on_the_results": {"notes": ["By their coarse meshes of k-points, the list's energies can be several meV off.", "The lowest orders that were compared lie within 1 meV per magnetic atom of each other, so in this method the crystal would order only below about 10 K, if at all, unless other pairs of spins couple more strongly.", "The magnetic order is undecided, since the lowest states are too close to rank with confidence. One of them has opposed spins and no net moment, and the values are for another.", "No state is clearly lower than this one, of those found from 16 collinear starts. The list's distances and energies, per Mn, are from rougher runs with fewer k-points, on the structure relaxed from parallel spins. With the full k-points, and relaxed only where that promised a gain, the best other state lies 0.9 meV per Mn lower. That is so slight that parallel spins are shown by convention. The gap depends on the order: in r²SCAN+U and on the same k-points, another state, with opposed spins and no net moment, has a gap that is 0.15 eV wider. In the rougher runs, an opposed order at −0.2 meV per Mn has a gap in r²SCAN+U that is 0.21 eV wider than parallel spins'. The list leaves out further states, from −0.5 up.", "The electrons with a U may settle in several states, and this is the lowest that a search found in this cell."]}}